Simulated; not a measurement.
{"formula": "CaV2O6", "space_group": "C2/m", "property": "effective masses", "method": {"name": "r²SCAN without spin–orbit coupling or phonons, as the bare bands' conductivity masses, averaged over each edge's carriers at 300 K", "program": "The DFT code and BoltzTraP2 26.3.1"}, "notes": ["A carrier's mass is the harmonic mean over directions.", "The distance to the next band is the least at one k-point, among the states within 0.1 eV of the edge.", "Coordinates of k are in the reciprocal axes of the conventional cell.", "The remaining notes are on the crystal's structure and ground state.", "A crystal with this formula and space group has been made, but this one began from another, predicted structure, and needn't have the same arrangement of atoms.", "In our tests on thirteen oxides of pentavalent V, the gap in r²SCAN was from 13% narrower than the measured one to 30% wider, and more often wider."], "caution": "Some of these results are doubtful; see the notes after them.", "values": {"electron_mass_mₑ": 8.8, "electron_masses_by_direction_mₑ": {"along b": 4.2, "at 29° from the normal to the ab plane": 14, "at 29° from a": 39}, "electron_density_of_states_mass_mₑ": 16, "effective_density_of_conduction_states_at_300_K_per_cm3": 1.6e+21, "conduction_bottom_at": "zone-boundary point k = (0.5, 0.5, 0)", "distance_to_the_next_conduction_band_eV": 0.0, "hole_mass_mₑ": 5.5, "hole_masses_by_direction_mₑ": {"at 14° from the normal to the ab plane": 4.1, "along b": 5.0, "at 14° from a": 9.6}, "hole_density_of_states_mass_mₑ": 6.6, "effective_density_of_valence_states_at_300_K_per_cm3": 4.3e+20, "valence_top_at": "zone-boundary point k = (1, 0, 0)", "distance_to_the_next_valence_band_eV": 0.04}, "structure": {"cell": {"a": 10.111, "b": 3.636, "c": 7.131, "beta": 103.51}, "sites": [["Ca", "2a", 0, 0, 0], ["V", "4i", 0.2362, 0, 0.6712], ["O", "4i", 0.0901, 0, 0.7282], ["O", "4i", 0.246, 0, 0.3964], ["O", "4i", 0.36, 0, 0.874]], "relaxed_in": "r²SCAN", "starting_structure": "a calculated one from the Alexandria database"}, "ground_state": {"method": "r²SCAN", "program": "dft", "energy_above_hull_meV_per_atom": 0, "magnetic_order": "none"}, "notes_on_the_results": {"notes": ["The remaining notes are on the crystal's structure and ground state.", "Only estimates put some other structures of this formula higher, so one may still be lower. They rest partly on stored DFT results in the DFT code's r²SCAN and the DFT code's r²SCAN+rVV10, shifted by a fit to the scale of the DFT code's r²SCAN, and partly on a structure that a learned potential relaxed, and DFT didn't."], "on_the_method": {"known_error": "We have no test on bands as narrow as its electrons' and holes', whose masses depend strongly on the functional, and whose real carriers often hop as small polarons."}}, "run_times": {"this_property": ["r²SCAN single point with band energies, 3 runs (9 atoms, 100 k-points): from 6 s (bands at 1 k-point) to 16 s (bands at 132 k-points) on 4 vCPUs, summing to 30 s.", "r²SCAN single point with band energies, 3 runs (9 atoms, 100 k-points): from 8 s to 10 s (both of those: bands at 320 k-points) on 16 vCPUs (AMD EPYC), summing to 28 s.", "BoltzTraP2, band interpolation and Boltzmann transport (9 atoms, 6 bands, 423 irreducible k-points): 10 s on 4 vCPUs (Intel Xeon).", "Together these used 10 vCPU-minutes."]}}